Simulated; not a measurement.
{"formula": "Mg2HfPt9", "space_group": "P4/mmm", "property": "orbital make-up of the electronic states", "method": {"name": "r²SCAN, with Löwdin's projections of the states", "program": "our DFT code", "known_error": "In our tests on 61 crystals, our DFT code and VASP agreed within 0.05 eV on a centre and 1 point on a share nine times in ten, but another choice of orbitals often changes a share by 10 to 60% of itself, and typically moves a centre by 0.1 eV, or by 0.3 for an early metal's d and 0.7 for a metal's p."}, "notes": ["Our DFT code projects the states on free atoms' orbitals, made orthogonal by Löwdin's method, and our own script averages over energy, so counts and shares are approximate.", "A shell's centre is the mean energy of the middle 80% of its filled states, over all its element's atoms, and its marks are the means around their 10% and 90% points. Its count includes its share of the bonds, so a formally empty shell has one too.", "Energies are from the Fermi level, and states are counted down to −12 eV, or −17 for Hf 5d. A shell may have gaps between its marks, so its centre is a mean and needn't be a level. Weight in a distant band can pull a mark far out, and the centre too.", "Densities of states are of both spins, and are converged to about 5%, except beside narrow peaks and in dips. Those at the Fermi level are averaged over about 0.1 eV, so beside a steep edge they take in its tail.", "The rest of the states lies in shells that aren't named, such as most elements' outer s, or in no orbital, as between the atoms. Most metals' empty p shells aren't projected on, so their neighbours' counts and shares take in part of that weight.", "These states are calculated without spin–orbit coupling, which would split Hf 5d and Pt 5d."], "structure": {"cell": {"a": 3.96, "c": 11.824}, "sites": [["Mg", "2g", 0, 0, 0.3376], ["Hf", "1a", 0, 0, 0], ["Pt", "1c", 0.5, 0.5, 0], ["Pt", "2e", 0, 0.5, 0.5], ["Pt", "2h", 0.5, 0.5, 0.3345], ["Pt", "4i", 0, 0.5, 0.1688]], "relaxed_in": "r²SCAN", "starting_structure": "a calculated one from the Alexandria database"}, "values": {"filled_shells": {"Hf 5d": {"electrons_per_atom": 3.0, "centre_eV": -3.79, "lower_mark_eV": -6.4, "upper_mark_eV": -0.8}, "Pt 5d": {"electrons_per_atom": 9.0, "centre_eV": -3.39, "lower_mark_eV": -5.7, "upper_mark_eV": -1.1}}, "states_at_the_fermi_level_per_eV_per_atom": 0.73, "mean_states_per_eV_per_atom_in_ranges_from_the_fermi_level": {"−1.5 to 0 eV": 0.81, "−0.3 to 0 eV": 0.74, "0 to 0.3 eV": 0.65, "0 to 1.5 eV": 0.24}, "shares_at_the_fermi_level_percent": {"Pt 5d": 82, "Hf 5d": 3, "the rest": 15}, "states_at_the_fermi_level_per_eV_per_atom_of_its_element": {"Hf 5d": 0.26, "Pt 5d": 0.79}}, "ground_state": {"method": "r²SCAN", "program": "our DFT code", "energy_above_hull_meV_per_atom": 6, "magnetic_order": "none"}, "notes_on_the_results": {"notes": ["Within 1.5 eV of the Fermi level the density of states, per eV and atom and averaged over about 0.1 eV, is highest (1.32) at the lower end of that range. Within 1.5 eV of the Fermi level it is lowest (0.050) at +0.85 eV."]}, "run_times": {"this_property": ["Our DFT code, r²SCAN single point with density of states (12 atoms, 243 k-points, 1,734-point k-mesh for the density of states): 55 s on 16 vCPUs (Intel Xeon)."]}}